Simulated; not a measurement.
{"fragment": "O", "formula": "O", "covered_by": "Cl*, 6 in the cell, or 5.9 a nm²", "face": "Ru(0001)", "about": "Part of a network of reactions for the thermal atomic layer deposition of Ru on itself. The slab was cut from the crystal at rev-vdW-DF2's lattice (a = 2.711, c = 4.276 Å), and is 6.4 Å thick, with its lowest 50% of atoms held. In rev-vdW-DF2's tests of this slab with Cl, CO and an adatom, a finer k-mesh than the energies' moved an energy of adsorption by up to 0.01 eV (0.5%), a wider cell (where the site was the same) by 0.01 eV (0.6%), and more held layers by 0.07 eV (3.3%), where the percentages are of those energies' mean size.", "method": "Plane-wave PAW DFT in our DFT code. rev-vdW-DF2 made the structures and vibrations, from starts that learned potentials proposed, and r²SCAN+rVV10, optB88-vdW and RPBE are single points on those structures. optB88-vdW is close kin to rev-vdW-DF2, so their agreement shows little. RPBE has no dispersion, so it binds large fragments too weakly, to the slab and to each other. A star marks what is adsorbed. Energies are electronic, with no zero-point energy unless they say so. PET-MAD ran with D3 dispersion. The slab is Ru64, with its lowest 32 atoms held, in a cell of 1.02 nm² by 22.5 Å, with a dipole correction. Its k-mesh is 2×2 shifted for structures and 3×3 shifted for energies, which are extrapolated from a Gaussian smearing of 0.2 eV. Each energy had a search for lower electronic states. rev-vdW-DF2's also tested for a magnet, and the other methods have spin only where it found one. In a bond or a structure the slab's atoms are marked (s) and the layer's (l), and z is from the slab's highest atom under the layer alone. Atoms count as bonded within 1.22 times the sum of their covalent radii plus 0.1 Å, and hollows of different stacking aren't told apart. Wavenumbers are with the slab held still, so by the reduced mass the stretch of a bond to one of its atoms is too low, by up to about half where that atom is much the lighter. The layer is held still too, so the stretch of a heavy atom's bond to one of its light atoms can be several times too low. The layer's copies are spectators, and whatever the equation names is added to them. Every structure has that same count, which stay whole on the slab but are arranged anew, and its energy is taken against the layer alone, as its own search arranged it, which needn't be the lowest way. What is added can squeeze the spectators into the rest of a small cell, which can cost more than on a wide face at this coverage. Only a metal atom that is added, bare or in a complex, may bond to spectators, and not if one of its ligands is their like. Any other bond to one counts as another species, and so as another step. Whether such a layer would form, or last at a process's temperature, isn't tested here.", "the_layer_alone_in_rev-vdW-DF2": {"copies_by_their_bonds": {"Cl to 3 Ru": 4, "Cl to 2 Ru": 2}}, "known_errors": ["Against 9 binding energies of H, O and small molecules on Ru, Rh and Ir, derived from measurements, the mean absolute error was 0.33 eV (29% of the mean size) in rev-vdW-DF2, 0.49 (43%) in r²SCAN+rVV10, 0.33 (29%) in optB88-vdW and 0.29 (25%) in RPBE. In rev-vdW-DF2, all of them were too strong. RPBE's error is mostly that of NH₃ and two alkanes, which it binds too weakly or not at all. In rev-vdW-DF2, 7 differences between them of over 0.2 eV (0.61 on average) were 25% off, and 100% had the right sign. So rev-vdW-DF2 missed our pass mark (0.2 eV and 25%, with differences under 50% off and 85% right in sign). Trends between faces are barely tested. No measured case had a halogen, a precursor or a large ligand, or was on Mo or a compound.", "That check is of clean faces. Among spectators only two values were checked, water's binding among O on Ru and CO's barrier to burning among O on Rh (with 0.44 of a layer, against the measured 0.5), and the mean absolute error was 0.18 eV (20% of the mean size) in rev-vdW-DF2, 0.33 (37%) in r²SCAN+rVV10, 0.18 (21%) in optB88-vdW and 0.27 (30%) in RPBE. These are too few for a pass.", "A lower arrangement may exist. A fragment that is no step's reactant has seldom had such a start.", "Of 161 random states and tops on covered faces, a search twice as long from another seed found one lower by over 0.1 eV for 29 (18%), by 1.12 eV at most, and only a higher one for 25. It found one for 1 of the 2 that had none.", "In 14 random cases with no spin in the narrower cells, VASP's r²SCAN+rVV10 gave the saddles' heights over their two ends within 0.008 eV of this program's on average (1.0% of their mean size), and 0.04 eV at worst."], "search": "The learned potential PET-MAD relaxed 72 starts, and then 32 changes to the lowest. Another learned potential relaxed the lowest again. DFT relaxed 5 of the proposed structures.", "reaction": "H2O(g) → O* + H2(g)", "its_energy_eV": {"covered": {"rev-vdW-DF2": -0.14, "r²SCAN+rVV10": -0.16, "optB88-vdW": -0.23, "RPBE": 0.3, "range": "0.53 eV, 255% of their mean size (0.09 eV without RPBE)", "signs": "differ, but only by RPBE's"}, "clean": {"rev-vdW-DF2": -0.63, "r²SCAN+rVV10": -0.72, "optB88-vdW": -0.68, "RPBE": -0.18}}, "rise_from_the_clean_face_eV": {"rev-vdW-DF2": 0.49, "r²SCAN+rVV10": 0.56, "optB88-vdW": 0.46, "RPBE": 0.48, "range": "0.10 eV, 20% of their mean size (0.10 eV without RPBE)", "signs": "agree"}, "in_rev-vdW-DF2": {"bonded": "O to 3 Ru", "bonded_on_the_clean_face": "O to 3 Ru", "bonds_to_the_slab_Å": {"O1–Ru(s)": [1.95, 2.0, 2.01]}, "bader_charge_e": -0.84, "work_function_eV": {"the_layer_alone": 5.26, "with_it": 5.4}, "wavenumbers_cm-1": "396 413 489", "to_the_nearest_spectators_Å": ["O1–Cl(l) 3.20", "O1–Cl(l) 3.36", "O1–Cl(l) 4.22"], "structure_Å": "O1 0.00 0.00 1.19; Ru(s) -1.46 -0.76 0.06; Ru(s) 1.36 -0.78 0.03; Ru(s) -0.01 1.69 0.09; Cl(l) 0.63 3.00 2.08; Cl(l) -2.92 -1.47 1.96; Cl(l) 4.06 0.87 1.92"}, "run_times": ["a search for a fragment's layers with the learned potential PET-MAD (77 atoms): 969 s on 16 vCPUs (AMD EPYC).", "anneals by molecular dynamics, and relaxations with a learned potential, and not DFT (70 atoms): 92 s on one shared H100.", "relaxations with a learned potential, and not DFT, 2 runs (70 to 71 atoms): 1 to 2 s each on one shared H100.", "rev-vdW-DF2 relaxation of a slab in our DFT code, 9 runs (70 to 71 atoms): 33 to 150 s each on 16 vCPUs (AMD EPYC, Intel Xeon).", "rev-vdW-DF2 single point on a slab in our DFT code, with a search for lower electronic states, 3 runs (70 to 71 atoms): 41 to 468 s each on 16 vCPUs (AMD EPYC, Intel Xeon).", "a search for a fragment's poses with the learned potential PET-MAD (65 atoms): 27 s on 16 vCPUs (AMD EPYC).", "a search for a fragment's poses among spectators with the learned potential PET-MAD (71 atoms): 162 s on 16 vCPUs (AMD EPYC).", "r²SCAN+rVV10 single point on a slab in our DFT code, with a search for lower electronic states, 2 runs (70 to 71 atoms): 111 to 159 s each on 16 vCPUs (AMD EPYC, Intel Xeon).", "optB88-vdW single point on a slab in our DFT code, with a search for lower electronic states, 2 runs (70 to 71 atoms): 43 to 108 s each on 16 vCPUs (AMD EPYC, Intel Xeon).", "RPBE single point on a slab in our DFT code, with a search for lower electronic states, 2 runs (70 to 71 atoms): 26 to 36 s each on 16 vCPUs (AMD EPYC).", "rev-vdW-DF2 force constants of an adsorbate by finite differences in our DFT code (71 atoms): 63 s on 16 vCPUs (AMD EPYC)."]}